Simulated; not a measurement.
{"formula": "C14H10N4O6S", "space_group": "P-1", "property": "relaxed structure and formation energy", "method": {"name": "r²SCAN+rVV10", "program": "dft", "known_error": "On molecular and organic crystals with hydrogen in our tests, none with a Hubbard U, it put 14 formation energies 0.1 eV per atom below their measured enthalpies, and made volumes 5% too small, on average. Its competing phases and elements may have used any of our builds. Put on one zero, their energies agreed within 0.13 meV per atom in nine of ten, but about one magnetic run in fifty ended in another state."}, "notes": ["The hull is built from a list of measured and predicted phases of these elements, in the same method. Most of those were relaxed by a learned potential and then loosely by DFT, which in a few left the potential's cell as it was.", "The formation energy leaves out zero-point energy, which matters with so much hydrogen.", "The cohesive energy is relative to free atoms, and not to free molecules.", "An organic compound can lie far above the hull and still keep, since its bonds change only over high barriers.", "The groups are judged by their atoms' distances, and leave out bonds to metals.", "A label such as C1 counts that element's sites, in the structure's order.", "The formation energy is relative to graphite, H₂ molecules, O₂ molecules, N₂ molecules and orthorhombic S₈.", "Our list of phases has no other structure of this formula, so none was compared."], "caution": "Some of these results are doubtful; see the notes after them.", "structure": {"cell": {"a": 6.897, "b": 9.451, "c": 11.571, "alpha": 72.46, "beta": 83.69, "gamma": 83.03}, "sites": [["C", "2i", 0.0261, 0.1876, 0.4885], ["C", "2i", 0.0882, 0.1919, 0.6867], ["C", "2i", 0.1084, 0.7285, 0.2901], ["C", "2i", 0.167, 0.7511, 0.4965], ["C", "2i", 0.15, 0.1563, 0.5817], ["C", "2i", 0.1822, 0.5792, 0.1291], ["C", "2i", 0.2019, 0.4727, 0.0679], ["C", "2i", 0.2333, 0.7154, 0.3926], ["C", "2i", 0.2186, 0.9618, 0.1432], ["C", "2i", 0.235, 0.7296, 0.0865], ["C", "2i", 0.2751, 0.4831, 0.9481], ["C", "2i", 0.309, 0.8016, 0.9674], ["C", "2i", 0.3436, 0.604, 0.8595], ["C", "2i", 0.3568, 0.7463, 0.8695], ["H", "2i", 0.0969, 1.0262, 0.0917], ["H", "2i", 0.1517, 0.3654, 0.1206], ["H", "2i", 0.2171, 0.9892, 0.228], ["H", "2i", 0.2657, 0.7311, 0.5672], ["H", "2i", 0.2971, 0.1051, 0.5715], ["H", "2i", 0.2754, 0.3822, 0.9215], ["H", "2i", 0.3316, 0.9178, 0.9497], ["H", "2i", 0.3566, 0.9913, 0.0916], ["H", "2i", 0.392, 0.5868, 0.772], ["H", "2i", 0.4135, 0.8267, 0.788], ["O", "2i", -0.0136, 0.1934, 0.2935], ["O", "2i", 0.1771, 0.1893, 0.8727], ["O", "2i", 0.2704, 0.1088, 0.3652], ["O", "2i", 0.3856, 0.0891, 0.7591], ["O", "2i", 0.492, 0.6078, 0.2968], ["O", "2i", 0.4607, 0.3489, 0.5354], ["N", "2i", 0.0982, 0.1611, 0.3768], ["N", "2i", 0.2031, 0.8031, 0.1699], ["N", "2i", 0.2244, 0.1555, 0.777], ["N", "2i", 0.4337, 0.6543, 0.3845], ["S", "2i", 0.0784, 0.5387, 0.2764]], "relaxed_in": "r²SCAN+rVV10", "before_relaxation": {"source": "a measured one from the Crystallography Open Database", "space_group": "P-1", "cell": {"a": 7.25, "b": 9.938, "c": 11.169, "alpha": 72.88, "beta": 82.74, "gamma": 83.4}, "sites": [["C", "2i", 0.0371, 0.1914, 0.4825], ["C", "2i", 0.086, 0.2005, 0.6855], ["C", "2i", 0.1016, 0.7257, 0.2908], ["C", "2i", 0.1479, 0.7519, 0.5037], ["C", "2i", 0.1501, 0.166, 0.5787], ["C", "2i", 0.1846, 0.5847, 0.123], ["C", "2i", 0.208, 0.4852, 0.0564], ["C", "2i", 0.2148, 0.7167, 0.3975], ["C", "2i", 0.2272, 0.9409, 0.1445], ["C", "2i", 0.2382, 0.7283, 0.0788], ["C", "2i", 0.2855, 0.4945, 0.9347], ["C", "2i", 0.3242, 0.792, 0.9594], ["C", "2i", 0.3556, 0.6055, 0.8474], ["C", "2i", 0.374, 0.7397, 0.86], ["H", "2i", 0.161, 0.9974, 0.075], ["H", "2i", 0.1645, 0.3981, 0.1007], ["H", "2i", 0.182, 0.9699, 0.2184], ["H", "2i", 0.2245, 0.7385, 0.5676], ["H", "2i", 0.271, 0.1249, 0.5699], ["H", "2i", 0.2895, 0.4124, 0.9102], ["H", "2i", 0.3515, 0.8848, 0.9463], ["H", "2i", 0.3582, 0.9531, 0.125], ["H", "2i", 0.397, 0.5921, 0.7691], ["H", "2i", 0.429, 0.8025, 0.7889], ["O", "2i", 0.0071, 0.1889, 0.2816], ["O", "2i", 0.1629, 0.2035, 0.879], ["O", "2i", 0.2723, 0.1118, 0.3564], ["O", "2i", 0.3608, 0.0975, 0.7682], ["O", "2i", 0.4705, 0.6207, 0.2982], ["O", "2i", 0.4967, 0.3411, 0.5261], ["N", "2i", 0.1083, 0.1628, 0.3662], ["N", "2i", 0.1978, 0.797, 0.1664], ["N", "2i", 0.2102, 0.1658, 0.7834], ["N", "2i", 0.4085, 0.6615, 0.3894], ["S", "2i", 0.0797, 0.5442, 0.2747]]}}, "values": {"formation_energy_eV_per_atom": -0.021, "energy_above_hull_meV_per_atom": 536, "cohesive_energy_eV_per_atom": 4.9, "band_gap_eV": 1.73, "gap_is_direct": false, "least_direct_gap_eV": 1.75, "density_g_per_cm3": 1.69, "volume_Å3_per_atom": 10.17, "magnetic_order": "none", "covalent_groups_of_non_metals_per_formula_unit": {"C14H10N4O6S": 1}, "dimensions_of_bonding": 0, "is_polar": false, "nearest_neighbours_Å": {"C–H": 1.08, "O–N": 1.23, "C–N": 1.34, "C–C": 1.36, "C–S": 1.72}, "neighbours": {"C1, C2, C8 and C10": "2 C at 1.36 to 1.51 Å and 1 N at 1.34 to 1.44 Å", "C3": "1 N at 1.48 Å, 2 C at 1.51 Å and 1 S at 1.89 Å", "C4, C5, C7, C11, C12, C13 and C14": "1 H at 1.08 to 1.09 Å and 2 C at 1.36 to 1.41 Å (C–C–C 120 to 130°)", "C6": "2 C at 1.38 and 1.44 Å (129° apart) and 1 S at 1.72 Å", "C9": "3 H at 1.09 Å and 1 N at 1.45 Å", "H1, H2, H3, H4, H5, H6, H7, H8, H9 and H10": "1 C at 1.08 to 1.09 Å", "O1, O2, O3, O4, O5 and O6": "1 N at 1.23 to 1.24 Å", "N1, N3 and N4": "2 O at 1.23 to 1.24 Å (122 to 123° apart) and 1 C at 1.42 to 1.44 Å", "N2": "3 C (1 at 1.34, 1 at 1.45 and 1 at 1.48 Å)", "S": "2 C at 1.72 and 1.89 Å (93° apart)"}, "lowest_mixture_of_other_formulas": [{"formula": "(NH4)2SO4", "space_group": "Pna2_1", "share_of_atoms": 0.429, "formation_energy_eV_per_atom": -0.92, "structure_is_from": "the Materials Project"}, {"formula": "C", "share_of_atoms": 0.343}, {"formula": "C3H3O3N3", "space_group": "C2/c", "share_of_atoms": 0.229, "formation_energy_eV_per_atom": -0.711, "structure_is_from": "the Materials Project"}], "energy_above_that_mixture_meV_per_atom": 536}, "measured": ["Measured at an unlisted temperature: a = 7.250 Å, b = 9.938 Å, c = 11.169 Å, α = 72.88°, β = 82.74° and γ = 83.40° (Borbulevych et al., Acta Crystallographica C, 1999; COD 2009090). The relaxed volume is 6.4% smaller. In the measured cell, the relaxed fractional coordinates put every atom but H within 0.28 Å of its measured place, and every H within 0.56 Å. A measured place of H is often rough, above all where it was found with X-rays, which hardly see H and put it too near the atom that it is bonded to."], "notes_on_the_results": {"notes": ["DFT reaches this structure both by itself and after a learned potential has taken the relaxation's first steps. No distortion of lower symmetry was looked for, except any that an order of spins or orbitals brings, so the crystal may be unstable against one.", "Its volume ends 6% smaller than in the measured structure from which it began. The calculation leaves out thermal and zero-point expansion.", "The strongest bonds, judged by their lengths, form separate C₁₄H₁₀O₆N₄S groups, and the shortest contact between those is H–O at 2.25 Å. Between atoms other than H it is O–O at 2.83 Å.", "No moments survive from a start with parallel spins.", "The band gap is indirect, from a point near k = (−0.26, 0.38, 0.29) to the zone-boundary point k = (0, 0.5, 0.5). At their nearest, the two edges' k-points lie 0.25 Å⁻¹ apart. The least direct gap lies at a point near k = (−0.14, 0.5, 0.4). Here k is in the reciprocal axes of the conventional cell.", "In our tests on crystals of molecules, so narrow a gap in r²SCAN+rVV10 was typically 25 to 40% narrower than HSE06's, which may itself be too narrow."]}, "run_times": {"relaxation_and_ground_state": ["The learned potential PET-MAD, first guess at the structure, which DFT may not use (70 atoms): 34 s on 4 vCPUs (Intel Xeon).", "r²SCAN+rVV10 single point, 2 runs (70 atoms, spin-polarised): 21 s (18 k-points) and 29 s (12 k-points) on 16 vCPUs (Intel Xeon).", "r²SCAN+rVV10 relaxation, 5 runs (70 atoms): from 16 s (18 k-points, 2 steps) to 1.7 min (60 k-points, 2 steps) on 16 vCPUs (Intel Xeon), summing to 4.5 min.", "r²SCAN+rVV10 single point with band energies, 3 runs (70 atoms, 18 k-points): from 13 s (bands at 15 k-points) to 58 s (bands at 95 k-points) on 16 vCPUs, summing to 2.0 min.", "Together these used 2.0 vCPU-hours."]}}